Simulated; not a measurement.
{"formula": "YSc2Zn2", "space_group": "Cmcm", "property": "relaxed structure and formation energy", "method": {"name": "r²SCAN", "program": "dft", "known_error": "On alloys and other crystals with few anions or none in our tests, it missed measured formation enthalpies by 0.05 eV per atom and volumes by 1.5% on average. Its competing phases and elements may have used any of our builds. Put on one zero, their energies agreed within 0.13 meV per atom in nine of ten, but about one magnetic run in fifty ended in another state."}, "notes": ["A learned potential took the relaxation's first steps, and DFT finished it. No distortion of lower symmetry was looked for, except any that an order of spins or orbitals brings, so the crystal may be unstable against one.", "The hull is built from a list of measured and predicted phases of these elements, in the same method. Most of those were relaxed by a learned potential and then loosely by DFT, which in a few left the potential's cell as it was.", "In our tests the cohesive energies of 22 transition metals missed by 0.4 eV per atom on average, and a compound carries its elements' errors in proportion.", "The states at the Fermi level are averaged over about 0.1 eV.", "A label such as Sc1 counts that element's sites, in the structure's order.", "The formation energy is relative to hcp Y (ferromagnetic in r²SCAN, unlike the real metal; the moments lower that metal by about 40 meV per Y atom), hcp Sc (ferromagnetic in r²SCAN, unlike the real metal; the moments lower that metal by about 40 meV per Sc atom) and hcp Zn.", "Our list of phases has no other structure of this formula, so none was compared."], "structure": {"cell": {"a": 3.439, "b": 25.271, "c": 4.92}, "sites": [["Y", "4c", 0, 0.1438, 0.25], ["Sc", "4c", 0, 0.7671, 0.25], ["Sc", "4c", 0, 0.9533, 0.25], ["Zn", "4c", 0, 0.3595, 0.25], ["Zn", "4c", 0, 0.544, 0.25]], "relaxed_in": "r²SCAN", "before_relaxation": {"source": "a calculated one from the Alexandria database", "space_group": "Cmcm", "cell": {"a": 3.448, "b": 25.317, "c": 4.941}, "sites": [["Y", "4c", 0, 0.1447, 0.25], ["Sc", "4c", 0, 0.7661, 0.25], ["Sc", "4c", 0, 0.9534, 0.25], ["Zn", "4c", 0, 0.3594, 0.25], ["Zn", "4c", 0, 0.5447, 0.25]]}}, "values": {"formation_energy_eV_per_atom": -0.29, "energy_above_hull_meV_per_atom": 43, "cohesive_energy_eV_per_atom": 3.31, "band_gap_eV": 0.0, "states_at_fermi_level_per_eV_per_atom": 0.96, "unenhanced_sommerfeld_coefficient_mJ_per_K2_per_mol_of_atoms": 2.26, "density_g_per_cm3": 4.81, "volume_Å3_per_atom": 21.38, "magnetic_order": "none", "dimensions_of_bonding": 3, "is_polar": false, "nearest_neighbours_Å": {"Sc–Zn": 2.87, "Y–Zn": 3.0}, "neighbours": {"Y": "6 Zn (4 at 3.00 and 2 at 3.05 Å), 6 Sc (2 at 3.33, 2 at 3.47 and 2 at 3.56 Å) and 2 Y at 3.44 Å", "Sc1": "2 Zn at 2.90 Å, 6 Sc (4 at 3.12 and 2 at 3.44 Å) and 4 Y (2 at 3.33 and 2 at 3.56 Å)", "Sc2": "8 Zn (2 at 2.87, 2 at 2.93 and 4 at 3.00 Å), 4 Sc (2 at 3.41 and 2 at 3.44 Å) and 2 Y at 3.47 Å", "Zn1": "4 Sc (2 at 2.90 and 2 at 2.93 Å) and 4 Y at 3.00 Å", "Zn2": "6 Sc (2 at 2.87 and 4 at 3.00 Å), 2 Y at 3.05 Å and 2 Zn at 3.32 Å"}, "lowest_mixture_of_other_formulas": [{"formula": "ScZn", "space_group": "Pm-3m", "share_of_atoms": 0.4, "formation_energy_eV_per_atom": -0.407, "structure_is_from": "the Materials Project"}, {"formula": "Sc2Zn", "space_group": "Pnma", "share_of_atoms": 0.3, "formation_energy_eV_per_atom": -0.295, "structure_is_from": "OQMD"}, {"formula": "Y2Zn", "space_group": "Pnma", "share_of_atoms": 0.3, "formation_energy_eV_per_atom": -0.273, "structure_is_from": "OQMD"}], "energy_above_that_mixture_meV_per_atom": 43}, "notes_on_the_results": {"notes": ["No lower state came from starting with parallel or opposed spins. The first, coarse run had moments, which died in the relaxation."]}, "run_times": {"relaxation_and_ground_state": ["The learned potential PET-MAD, first guess at the structure, which DFT may not use (10 atoms): 11 s on 4 vCPUs (Intel Xeon).", "r²SCAN single point, 3 runs (10 atoms): from 20 s (336 k-points, light settings) to 32 s (450 k-points) on 4 vCPUs (AMD EPYC), summing to 73 s.", "r²SCAN single point, 14 runs (spin-polarised, light settings): from 11 s (10 atoms, 336 k-points) to 42 s (20 atoms, 168 k-points) on 16 vCPUs (AMD EPYC), summing to 4.5 min.", "r²SCAN relaxation, 2 runs (10 atoms, 288 k-points, spin-polarised, 5 steps): 30 to 34 s each on 16 vCPUs (AMD EPYC).", "r²SCAN single point with band energies (10 atoms, 336 k-points, bands at 227 k-points): 13 s on 16 vCPUs (AMD EPYC).", "Together these used 99 vCPU-minutes."]}}